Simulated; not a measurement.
{"formula": "BaRuO3", "space_group": "Cm", "property": "the electronic and static permittivities, Born charges and optical vibrations at Γ", "method": {"name": "the dielectric response, starting from the crystal as relaxed in PBE0", "program": "Our DFT code for the ground state", "in_general": "Perturbation theory gives the electronic permittivity and, except in most magnets, the Born charges. Where it can't take the ground state's functional, another stands in. Harmonic vibrations give the ions' part. Against measurements, r²SCAN's electronic permittivity was typically 5% off (HSE06's 2%), at worst 31% high or 66% low, and the top frequency 3%. Across 120 crystals, r²SCAN's static permittivity was typically 4% off below 20, and 21% above. Our DFT code gives the electrons' response and force constants. A repeat uses VASP. Our own scripts take slopes where runs give only forces or Berry phases, impose symmetry and sum rules, find the modes, and apply Gonze and Lee's formulas."}, "values": {"electronic_permittivity": null, "static_permittivity": null, "refractive_index": null, "birefringence": null, "lowest_optical_vibration_at_Γ_in_cm⁻¹": null, "highest_vibration_at_Γ_without_the_longitudinal_shift_in_cm⁻¹": null, "highest_vibration_at_Γ_with_the_longitudinal_shift_in_cm⁻¹": null}, "structure": {"cell": {"a": 9.928, "b": 5.794, "c": 7.959, "beta": 114.22}, "sites": [["Ba", "2a", 0, 0, 0], ["Ba", "2a", 0.2152, 0, 0.6612], ["Ba", "2a", 0.4332, 0, 0.3145], ["Ru", "2a", 0.5995, 0, 0.8072], ["Ru", "2a", 0.721, 0, 0.161], ["Ru", "2a", 0.8292, 0, 0.5087], ["O", "2a", 0.5119, 0, 0.99], ["O", "2a", 0.6983, 0, 0.6477], ["O", "2a", 0.9277, 0, 0.3325], ["O", "4b", 0.1968, 0.2699, 0.3356], ["O", "4b", 0.2357, 0.2681, 0.981], ["O", "4b", 0.4585, 0.2569, 0.6659]], "relaxed_in": "PBE0", "starting_structure": "a calculated one from the Materials Project"}, "notes_on_the_results": {"notes": ["Permittivity: no result. Its electrons found their state only from a start with a U, so the response's own runs could settle in another."]}}